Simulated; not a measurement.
{"material": "amorphous Ga₀.₈Al₀.₂O₀.₉₁N₀.₃₉ on 4H-SiC", "family": "amorphous insulators on GaN and silicon carbide", "design": {"channel": "4H-SiC", "host": "Ga", "guest": "Al", "share": 0.2, "nitrogen": 0.3}, "what": "one periodic stack of amorphous Ga₀.₈Al₀.₂O₀.₉₁N₀.₃₉ and 4H-SiC(0001), with two interfaces", "formula": "Al11Ga44C120H24N25O57Si120", "method": "Quenched from the melt with the learned potential PET-MAD, and partly relaxed in r²SCAN with the channel's inner planes held. The barriers use this stack's line-up, HSE06 edges for the channel, and dielectric-dependent PBE0 edges for the vibrating glass. The channel is two mirrored halves, whose backs are capped with hydrogen and face each other across a gap.", "check_against_measurements": {"summary": "Barriers for holes were compared with 18 photoemission values from three groups, mostly of simple oxides on GaN. A change of insulator within one group's values was 0.63 eV off, against 1.03 eV for predicting no change, but among the metal oxides alone it was hardly better than predicting no change. Barriers for electrons failed the same check (1.6 eV off, no better than no change), and oxynitrides, the interface's own dipole and the other properties are unchecked.", "properties": {"barrier for holes": {"bar": "missed, with an error in a change of 0.63 eV, where 0.5 was allowed and predicting no change gives 1.03", "least_change_taken_as_resolved": "0.65 eV"}}, "failed": {"barrier for electrons": "an error in a change of 1.63 eV, against a bar of 0.50 and 1.60 for predicting no change"}}, "known_limit": "Against 12 measured cases on GaN and SiC, ten of this method's conduction edges were within about 0.8 eV, as often high as low. MgO's was about 3 eV too low, and that of an oxide of Al and Ti 1.5 eV too high. So a change in the barrier for electrons between insulators was no better than predicting none.", "caveats": ["By our own rule, a cell is partly crystallised if its cations' strongest Bragg peak is over half a perfect crystal's. Glassy ones have 0.15 to 0.4 of it, and some lie between.", "The hybrid's gaps of these glasses can miss those of real films by about 2 eV either way. Silica's is 9.9 eV against a measured 8.9 (Afanas'ev and Stesmans, 2000), and MgO's barriers on GaN are 2.3 eV for holes and 0.1 for electrons, against a measured 1.2 and 2.8 (Supardan and colleagues, 2019)."], "quench_ps": 13.8, "partly_crystallised": false, "strongest_bragg_peak_of_the_cations": 0.325, "barriers_ev": {"electrons": -1.125, "holes": 1.896}, "r2scan_gap_at_one_k_point_ev": 1.38, "largest_force_left_ev_angstrom": 0.125, "structure_from_learned_potential": {"lattice_angstrom": [[9.228, 5.328, 0.0], [-9.228, 5.328, 0.0], [0.0, 0.0, 46.074]], "sites_fractional": [["Si", 0.0047, 0.5013, 0.5954], ["Si", 0.1698, 0.8366, 0.5945], ["Si", 0.9992, 0.9978, 0.5936], ["Si", 0.1676, 0.332, 0.5949], ["Si", 0.3354, 0.6644, 0.5945], ["Si", 0.3287, 0.1648, 0.5957], ["Si", 0.5021, 0.5018, 0.5956], ["Si", 0.6689, 0.8326, 0.5932], ["Si", 0.4985, 0.0008, 0.5937], ["Si", 0.6672, 0.3267, 0.5967], ["Si", 0.8329, 0.66, 0.5957], ["Si", 0.8316, 0.1636, 0.5958], ["C", 0.1696, 0.6683, 0.5815], ["C", 0.3333, 0.0009, 0.5805], ["C", 0.1647, 0.1655, 0.5806], ["C", 0.3345, 0.4989, 0.5808], ["C", 0.5001, 0.8327, 0.5814], ["C", 0.5013, 0.3321, 0.5833], ["C", 0.6693, 0.6652, 0.5807], ["C", 0.8341, 1.0, 0.5808], ["C", 0.6666, 0.1648, 0.581], ["C", 0.8336, 0.4948, 0.5824], ["C", 0.9993, 0.8294, 0.5812], ["C", 0.9995, 0.3324, 0.582], ["Si", 0.1671, 0.6669, 0.5403], ["Si", 0.3331, 0.0003, 0.54], ["Si", 0.1664, 0.1667, 0.5401], ["Si", 0.3336, 0.4998, 0.5402], ["Si", 0.4997, 0.833, 0.5401], ["Si", 0.5004, 0.3331, 0.5412], ["Si", 0.6673, 0.6662, 0.5402], ["Si", 0.8337, 0.0003, 0.54], ["Si", 0.6668, 0.1669, 0.5402], ["Si", 0.833, 0.4987, 0.5408], ["Si", 0.9996, 0.8323, 0.5403], ["Si", 0.9996, 0.3332, 0.5407], ["C", 0.1667, 0.5, 0.5266], ["C", 0.3333, 0.8333, 0.5266], ["C", 0.1667, 1.0, 0.5266], ["C", 0.3333, 0.3333, 0.5266], ["C", 0.5, 0.6667, 0.5266], ["C", 0.5, 0.1667, 0.5266], ["C", 0.6667, 0.5, 0.5266], ["C", 0.8333, 0.8333, 0.5266], ["C", 0.6667, 1.0, 0.5266], ["C", 0.8333, 0.3333, 0.5266], ["C", 0.0, 0.6667, 0.5266], ["C", 0.0, 0.1667, 0.5266], ["Si", 0.1667, 0.5, 0.4855], ["Si", 0.3333, 0.8333, 0.4855], ["Si", 0.1667, 1.0, 0.4855], ["Si", 0.3333, 0.3333, 0.4855], ["Si", 0.5, 0.6667, 0.4855], ["Si", 0.5, 0.1667, 0.4855], ["Si", 0.6667, 0.5, 0.4855], ["Si", 0.8333, 0.8333, 0.4855], ["Si", 0.6667, 1.0, 0.4855], ["Si", 0.8333, 0.3333, 0.4855], ["Si", 0.0, 0.6667, 0.4855], ["Si", 0.0, 0.1667, 0.4855], ["C", 0.1667, 0.6667, 0.4718], ["C", 0.3333, 0.0, 0.4718], ["C", 0.1667, 0.1667, 0.4718], ["C", 0.3333, 0.5, 0.4718], ["C", 0.5, 0.8333, 0.4718], ["C", 0.5, 0.3333, 0.4718], ["C", 0.6667, 0.6667, 0.4718], ["C", 0.8333, 0.0, 0.4718], ["C", 0.6667, 0.1667, 0.4718], ["C", 0.8333, 0.5, 0.4718], ["C", 0.0, 0.8333, 0.4718], ["C", 0.0, 0.3333, 0.4718], ["Si", 0.1667, 0.6667, 0.4308], ["Si", 0.3333, 0.0, 0.4308], ["Si", 0.1667, 0.1667, 0.4308], ["Si", 0.3333, 0.5, 0.4308], ["Si", 0.5, 0.8333, 0.4308], ["Si", 0.5, 0.3333, 0.4308], ["Si", 0.6667, 0.6667, 0.4308], ["Si", 0.8333, 0.0, 0.4308], ["Si", 0.6667, 0.1667, 0.4308], ["Si", 0.8333, 0.5, 0.4308], ["Si", 0.0, 0.8333, 0.4308], ["Si", 0.0, 0.3333, 0.4308], ["C", 1.0, 0.5, 0.4173], ["C", 0.1667, 0.8333, 0.4173], ["C", 0.0, 0.0, 0.4173], ["C", 0.1667, 0.3333, 0.4173], ["C", 0.3333, 0.6667, 0.4173], ["C", 0.3333, 0.1667, 0.4173], ["C", 0.5, 0.5, 0.4173], ["C", 0.6667, 0.8333, 0.4173], ["C", 0.5, 1.0, 0.4173], ["C", 0.6667, 0.3333, 0.4173], ["C", 0.8333, 0.6667, 0.4173], ["C", 0.8333, 0.1667, 0.4173], ["Si", 1.0, 0.5, 0.3762], ["Si", 0.1667, 0.8333, 0.3762], ["Si", 0.0, 0.0, 0.3762], ["Si", 0.1667, 0.3333, 0.3762], ["Si", 0.3333, 0.6667, 0.3762], ["Si", 0.3333, 0.1667, 0.3762], ["Si", 0.5, 0.5, 0.3762], ["Si", 0.6667, 0.8333, 0.3762], ["Si", 0.5, 1.0, 0.3762], ["Si", 0.6667, 0.3333, 0.3762], ["Si", 0.8333, 0.6667, 0.3762], ["Si", 0.8333, 0.1667, 0.3762], ["C", 0.1667, 0.6667, 0.3625], ["C", 0.3333, 0.0, 0.3625], ["C", 0.1667, 0.1667, 0.3625], ["C", 0.3333, 0.5, 0.3625], ["C", 0.5, 0.8333, 0.3625], ["C", 0.5, 0.3333, 0.3625], ["C", 0.6667, 0.6667, 0.3625], ["C", 0.8333, 0.0, 0.3625], ["C", 0.6667, 0.1667, 0.3625], ["C", 0.8333, 0.5, 0.3625], ["C", 0.0, 0.8333, 0.3625], ["C", 0.0, 0.3333, 0.3625], ["H", 0.1667, 0.6667, 0.3393], ["H", 0.3333, 0.0, 0.3393], ["H", 0.1667, 0.1667, 0.3393], ["H", 0.3333, 0.5, 0.3393], ["H", 0.5, 0.8333, 0.3393], ["H", 0.5, 0.3333, 0.3393], ["H", 0.6667, 0.6667, 0.3393], ["H", 0.8333, 0.0, 0.3393], ["H", 0.6667, 0.1667, 0.3393], ["H", 0.8333, 0.5, 0.3393], ["H", 0.0, 0.8333, 0.3393], ["H", 0.0, 0.3333, 0.3393], ["Si", 0.9985, 0.5003, 0.0003], ["Si", 0.1636, 0.8364, 0.9993], ["Si", 0.9971, 0.0045, 0.9987], ["Si", 0.1629, 0.3349, 0.9966], ["Si", 0.3343, 0.6676, 0.9991], ["Si", 0.3331, 0.169, 0.0004], ["Si", 0.5021, 0.5015, 0.9992], ["Si", 0.6686, 0.8382, 0.0029], ["Si", 0.4975, 0.0022, 0.0012], ["Si", 0.6674, 0.3393, 0.9993], ["Si", 0.8326, 0.6711, 0.0006], ["Si", 0.8274, 0.1684, 0.9996], ["C", 0.1679, 0.6699, 0.0127], ["C", 0.3286, 0.0001, 0.0143], ["C", 0.164, 0.1699, 0.0125], ["C", 0.3324, 0.4998, 0.0116], ["C", 0.4981, 0.8327, 0.0143], ["C", 0.4995, 0.3366, 0.0135], ["C", 0.6657, 0.6675, 0.0144], ["C", 0.8345, 0.0042, 0.0142], ["C", 0.6643, 0.1709, 0.0143], ["C", 0.8342, 0.5054, 0.0137], ["C", 0.9988, 0.8379, 0.013], ["C", 0.9992, 0.3345, 0.0132], ["Si", 0.1675, 0.6677, 0.0542], ["Si", 0.3321, 0.9998, 0.0547], ["Si", 0.1655, 0.1674, 0.0539], ["Si", 0.3327, 0.4994, 0.0538], ["Si", 0.4991, 0.8328, 0.0549], ["Si", 0.4999, 0.3339, 0.0544], ["Si", 0.6663, 0.6661, 0.055], ["Si", 0.8344, 0.0013, 0.0548], ["Si", 0.6666, 0.1678, 0.0545], ["Si", 0.8335, 0.5006, 0.0545], ["Si", 0.0002, 0.8347, 0.0544], ["Si", 0.0001, 0.3333, 0.0541], ["C", 0.1667, 0.5, 0.0682], ["C", 0.3333, 0.8333, 0.0682], ["C", 0.1667, 1.0, 0.0682], ["C", 0.3333, 0.3333, 0.0682], ["C", 0.5, 0.6667, 0.0682], ["C", 0.5, 0.1667, 0.0682], ["C", 0.6667, 0.5, 0.0682], ["C", 0.8333, 0.8333, 0.0682], ["C", 0.6667, 1.0, 0.0682], ["C", 0.8333, 0.3333, 0.0682], ["C", 0.0, 0.6667, 0.0682], ["C", 0.0, 0.1667, 0.0682], ["Si", 0.1667, 0.5, 0.1093], ["Si", 0.3333, 0.8333, 0.1093], ["Si", 0.1667, 1.0, 0.1093], ["Si", 0.3333, 0.3333, 0.1093], ["Si", 0.5, 0.6667, 0.1093], ["Si", 0.5, 0.1667, 0.1093], ["Si", 0.6667, 0.5, 0.1093], ["Si", 0.8333, 0.8333, 0.1093], ["Si", 0.6667, 1.0, 0.1093], ["Si", 0.8333, 0.3333, 0.1093], ["Si", 0.0, 0.6667, 0.1093], ["Si", 0.0, 0.1667, 0.1093], ["C", 0.1667, 0.6667, 0.123], ["C", 0.3333, 0.0, 0.123], ["C", 0.1667, 0.1667, 0.123], ["C", 0.3333, 0.5, 0.123], ["C", 0.5, 0.8333, 0.123], ["C", 0.5, 0.3333, 0.123], ["C", 0.6667, 0.6667, 0.123], ["C", 0.8333, 0.0, 0.123], ["C", 0.6667, 0.1667, 0.123], ["C", 0.8333, 0.5, 0.123], ["C", 0.0, 0.8333, 0.123], ["C", 0.0, 0.3333, 0.123], ["Si", 0.1667, 0.6667, 0.164], ["Si", 0.3333, 0.0, 0.164], ["Si", 0.1667, 0.1667, 0.164], ["Si", 0.3333, 0.5, 0.164], ["Si", 0.5, 0.8333, 0.164], ["Si", 0.5, 0.3333, 0.164], ["Si", 0.6667, 0.6667, 0.164], ["Si", 0.8333, 0.0, 0.164], ["Si", 0.6667, 0.1667, 0.164], ["Si", 0.8333, 0.5, 0.164], ["Si", 0.0, 0.8333, 0.164], ["Si", 0.0, 0.3333, 0.164], ["C", 1.0, 0.5, 0.1775], ["C", 0.1667, 0.8333, 0.1775], ["C", 0.0, 0.0, 0.1775], ["C", 0.1667, 0.3333, 0.1775], ["C", 0.3333, 0.6667, 0.1775], ["C", 0.3333, 0.1667, 0.1775], ["C", 0.5, 0.5, 0.1775], ["C", 0.6667, 0.8333, 0.1775], ["C", 0.5, 1.0, 0.1775], ["C", 0.6667, 0.3333, 0.1775], ["C", 0.8333, 0.6667, 0.1775], ["C", 0.8333, 0.1667, 0.1775], ["Si", 1.0, 0.5, 0.2186], ["Si", 0.1667, 0.8333, 0.2186], ["Si", 0.0, 0.0, 0.2186], ["Si", 0.1667, 0.3333, 0.2186], ["Si", 0.3333, 0.6667, 0.2186], ["Si", 0.3333, 0.1667, 0.2186], ["Si", 0.5, 0.5, 0.2186], ["Si", 0.6667, 0.8333, 0.2186], ["Si", 0.5, 1.0, 0.2186], ["Si", 0.6667, 0.3333, 0.2186], ["Si", 0.8333, 0.6667, 0.2186], ["Si", 0.8333, 0.1667, 0.2186], ["C", 0.1667, 0.6667, 0.2323], ["C", 0.3333, 0.0, 0.2323], ["C", 0.1667, 0.1667, 0.2323], ["C", 0.3333, 0.5, 0.2323], ["C", 0.5, 0.8333, 0.2323], ["C", 0.5, 0.3333, 0.2323], ["C", 0.6667, 0.6667, 0.2323], ["C", 0.8333, 0.0, 0.2323], ["C", 0.6667, 0.1667, 0.2323], ["C", 0.8333, 0.5, 0.2323], ["C", 0.0, 0.8333, 0.2323], ["C", 0.0, 0.3333, 0.2323], ["H", 0.1667, 0.6667, 0.2555], ["H", 0.3333, 0.0, 0.2555], ["H", 0.1667, 0.1667, 0.2555], ["H", 0.3333, 0.5, 0.2555], ["H", 0.5, 0.8333, 0.2555], ["H", 0.5, 0.3333, 0.2555], ["H", 0.6667, 0.6667, 0.2555], ["H", 0.8333, 0.0, 0.2555], ["H", 0.6667, 0.1667, 0.2555], ["H", 0.8333, 0.5, 0.2555], ["H", 0.0, 0.8333, 0.2555], ["H", 0.0, 0.3333, 0.2555], ["N", 0.8512, 0.6007, 0.7692], ["Ga", 0.9213, 0.4038, 0.7056], ["O", 0.021, 0.4364, 0.8625], ["O", 0.6725, 0.8295, 0.6288], ["O", 0.898, 0.874, 0.8996], ["N", 0.5372, 0.3938, 0.9033], ["N", 0.9386, 0.4363, 0.8022], ["Al", 0.8811, 0.4203, 0.8411], ["N", 0.319, 0.3114, 0.7178], ["Ga", 0.5194, 0.6831, 0.9476], ["O", 0.4915, 0.1159, 0.7241], ["O", 0.6005, 0.152, 0.9108], ["O", 0.3116, 0.1569, 0.7686], ["O", 0.3101, 0.0367, 0.6789], ["N", 0.813, 0.1594, 0.9633], ["Ga", 0.0074, 0.6348, 0.7952], ["O", 0.0296, 0.5213, 0.6314], ["O", 0.6916, 0.7528, 0.6764], ["N", 0.2435, 0.1038, 0.9098], ["O", 0.627, 0.6445, 0.8012], ["Ga", 0.4055, 0.0717, 0.8971], ["N", 0.7946, 0.5629, 0.8491], ["O", 0.8377, 0.8673, 0.8423], ["Al", 0.4839, 0.8976, 0.8554], ["O", 0.1695, 0.3378, 0.63], ["O", 0.1053, 0.1092, 0.6801], ["Ga", 0.9715, 0.179, 0.9447], ["N", 0.3374, 0.7139, 0.8597], ["Ga", 0.5162, 0.674, 0.6506], ["O", 0.6133, 0.2259, 0.7932], ["O", 0.8863, 0.5302, 0.681], ["O", 0.5737, 0.64, 0.7353], ["N", 0.1806, 0.8112, 0.8017], ["Ga", 0.7165, 0.8343, 0.8809], ["O", 0.4724, 0.2981, 0.8394], ["Ga", 0.2127, 0.7305, 0.8856], ["O", 0.329, 0.4525, 0.8313], ["Ga", 0.9711, 0.6989, 0.7361], ["Al", 0.1778, 0.0233, 0.9473], ["N", 0.6705, 0.3429, 0.9628], ["Al", 0.9888, 0.32, 0.7788], ["O", 0.5011, 0.0145, 0.6294], ["O", 0.1777, 0.8512, 0.6306], ["Ga", 0.1909, 0.5009, 0.9372], ["Ga", 0.0246, 0.6837, 0.6565], ["Al", 0.6748, 0.1433, 0.6525], ["O", 0.3663, 0.7718, 0.726], ["Ga", 0.6392, 0.5445, 0.766], ["Ga", 0.0531, 0.9672, 0.7098], ["O", 0.3496, 0.8833, 0.9093], ["Ga", 0.8278, 0.8349, 0.9423], ["N", 0.4938, 0.9994, 0.9653], ["Ga", 0.1638, 0.4792, 0.6503], ["N", 0.8369, 0.6506, 0.6335], ["Ga", 0.9712, 0.0361, 0.821], ["N", 0.9957, 0.005, 0.9586], ["Ga", 0.2818, 0.2512, 0.8366], ["O", 0.5123, 0.5202, 0.6306], ["Ga", 0.3651, 0.9122, 0.6604], ["N", 0.1026, 0.4178, 0.6904], ["Ga", 0.2134, 0.9136, 0.8386], ["Ga", 0.469, 0.4903, 0.7024], ["O", 0.5247, 0.9478, 0.8187], ["N", 0.3432, 0.6702, 0.9595], ["O", 0.8516, 0.5893, 0.9156], ["O", 0.6768, 0.8332, 0.9674], ["O", 0.7656, 0.2289, 0.6888], ["Al", 0.2852, 0.3045, 0.7572], ["O", 0.4186, 0.9725, 0.768], ["Ga", 0.3406, 0.315, 0.9107], ["Ga", 0.7146, 0.4769, 0.6583], ["O", 0.3232, 0.1627, 0.9654], ["O", 0.879, 0.8057, 0.7243], ["O", 0.1213, 0.6082, 0.9165], ["Ga", 0.3249, 0.9218, 0.7316], ["Ga", 0.778, 0.3847, 0.772], ["O", 0.1568, 0.3494, 0.7689], ["Ga", 0.0841, 0.0071, 0.8829], ["O", 0.8356, 0.6803, 0.9641], ["N", 0.1414, 0.8955, 0.7376], ["Ga", 0.8803, 0.0274, 0.7602], ["N", 0.2608, 0.4328, 0.8987], ["Ga", 0.1542, 0.9678, 0.7781], ["O", 0.9178, 0.1967, 0.904], ["Ga", 0.9059, 0.6856, 0.8803], ["Ga", 0.6223, 0.3929, 0.8676], ["Ga", 0.657, 0.4603, 0.9358], ["O", 0.8686, 0.3066, 0.7474], ["O", 0.6515, 0.7416, 0.9182], ["O", 0.0541, 0.5849, 0.7273], ["Ga", 0.0736, 0.3131, 0.8779], ["O", 0.6749, 0.3112, 0.6334], ["Ga", 0.3756, 0.5662, 0.8668], ["Al", 0.1604, 0.0244, 0.6528], ["O", 0.6114, 0.3658, 0.7511], ["Al", 0.4893, 0.1769, 0.7635], ["O", 0.9023, 0.1386, 0.7943], ["O", 0.5193, 0.5171, 0.9626], ["O", 0.3988, 0.5988, 0.6839], ["Al", 0.3756, 0.8464, 0.7961], ["N", 0.0907, 0.161, 0.8566], ["O", 0.5858, 0.6623, 0.8604], ["O", 0.4055, 0.7008, 0.7846], ["Ga", 0.6477, 0.0739, 0.7129], ["O", 0.9954, 0.9856, 0.6294], ["N", 0.1533, 0.3333, 0.9583], ["Ga", 0.3398, 0.8474, 0.948], ["O", 0.8135, 0.1526, 0.6307], ["N", 0.5648, 0.4062, 0.6845], ["O", 0.5555, 0.9841, 0.6778], ["Al", 0.7195, 0.6795, 0.8339], ["Ga", 0.1336, 0.2635, 0.7024], ["O", 0.3019, 0.1496, 0.6299], ["O", 0.184, 0.0574, 0.8189], ["O", 0.653, 0.9645, 0.8747], ["Ga", 0.4253, 0.2224, 0.6965], ["Ga", 0.7168, 0.8042, 0.7137], ["O", 0.0068, 0.508, 0.965], ["Ga", 0.7417, 0.1635, 0.886], ["O", 0.4335, 0.4452, 0.7749], ["N", 0.1572, 0.8392, 0.96], ["N", 0.4022, 0.0214, 0.857], ["Ga", 0.5511, 0.1569, 0.8302], ["O", 0.3405, 0.658, 0.6309], ["O", 0.0132, 0.1087, 0.7302], ["N", 0.7122, 0.2696, 0.8561], ["O", 0.214, 0.7317, 0.6746], ["Ga", 0.224, 0.6164, 0.7044], ["Ga", 0.5076, 0.7728, 0.7498], ["Ga", 0.8443, 0.8212, 0.6495], ["O", 0.0165, 0.8509, 0.673], ["N", 0.099, 0.8262, 0.8724], ["Ga", 0.649, 0.1651, 0.95], ["Al", 0.4294, 0.5587, 0.8011], ["O", 0.9652, 0.9428, 0.7839], ["Ga", 0.0035, 0.6499, 0.9429], ["N", 0.6903, 0.9427, 0.7373]]}, "structure_after_r2scan": {"lattice_angstrom": [[9.228, 5.328, 0.0], [-9.228, 5.328, 0.0], [0.0, 0.0, 46.074]], "sites_fractional": [["Si", 0.004, 0.5003, 0.5952], ["Si", 0.1697, 0.8362, 0.5944], ["Si", 0.9989, 0.9969, 0.5935], ["Si", 0.167, 0.3308, 0.5947], ["Si", 0.3352, 0.6637, 0.5944], ["Si", 0.3287, 0.164, 0.5956], ["Si", 0.5017, 0.5009, 0.5956], ["Si", 0.6686, 0.8319, 0.5932], ["Si", 0.4985, 0.9999, 0.5935], ["Si", 0.6668, 0.3258, 0.5965], ["Si", 0.8327, 0.6591, 0.5954], ["Si", 0.8314, 0.1626, 0.5957], ["C", 0.1694, 0.6679, 0.5816], ["C", 0.3334, 0.0003, 0.5806], ["C", 0.1646, 0.1646, 0.5807], ["C", 0.3342, 0.498, 0.5809], ["C", 0.5001, 0.8321, 0.5814], ["C", 0.5009, 0.3315, 0.5834], ["C", 0.6689, 0.6646, 0.5808], ["C", 0.834, 0.9991, 0.5809], ["C", 0.6664, 0.1639, 0.5809], ["C", 0.8333, 0.494, 0.5823], ["C", 0.9993, 0.8289, 0.5813], ["C", 0.9992, 0.3316, 0.582], ["Si", 0.1672, 0.6669, 0.5403], ["Si", 0.3331, 0.0002, 0.54], ["Si", 0.1662, 0.1665, 0.5401], ["Si", 0.3336, 0.4996, 0.5402], ["Si", 0.4997, 0.8328, 0.5401], ["Si", 0.5003, 0.333, 0.5411], ["Si", 0.6673, 0.6661, 0.5402], ["Si", 0.8337, 0.0002, 0.54], ["Si", 0.6667, 0.1667, 0.5402], ["Si", 0.833, 0.4985, 0.5407], ["Si", 0.9996, 0.8322, 0.5402], ["Si", 0.9994, 0.3329, 0.5406], ["C", 0.1667, 0.5, 0.5266], ["C", 0.3333, 0.8333, 0.5266], ["C", 0.1667, 1.0, 0.5266], ["C", 0.3333, 0.3333, 0.5266], ["C", 0.5, 0.6667, 0.5266], ["C", 0.5, 0.1667, 0.5266], ["C", 0.6667, 0.5, 0.5266], ["C", 0.8333, 0.8333, 0.5266], ["C", 0.6667, 1.0, 0.5266], ["C", 0.8333, 0.3333, 0.5266], ["C", 0.0, 0.6667, 0.5266], ["C", 0.0, 0.1667, 0.5266], ["Si", 0.1667, 0.5, 0.4855], ["Si", 0.3333, 0.8333, 0.4855], ["Si", 0.1667, 1.0, 0.4855], ["Si", 0.3333, 0.3333, 0.4855], ["Si", 0.5, 0.6667, 0.4855], ["Si", 0.5, 0.1667, 0.4855], ["Si", 0.6667, 0.5, 0.4855], ["Si", 0.8333, 0.8333, 0.4855], ["Si", 0.6667, 1.0, 0.4855], ["Si", 0.8333, 0.3333, 0.4855], ["Si", 0.0, 0.6667, 0.4855], ["Si", 0.0, 0.1667, 0.4855], ["C", 0.1667, 0.6667, 0.4718], ["C", 0.3333, 0.0, 0.4718], ["C", 0.1667, 0.1667, 0.4718], ["C", 0.3333, 0.5, 0.4718], ["C", 0.5, 0.8333, 0.4718], ["C", 0.5, 0.3333, 0.4718], ["C", 0.6667, 0.6667, 0.4718], ["C", 0.8333, 0.0, 0.4718], ["C", 0.6667, 0.1667, 0.4718], ["C", 0.8333, 0.5, 0.4718], ["C", 0.0, 0.8333, 0.4718], ["C", 0.0, 0.3333, 0.4718], ["Si", 0.1667, 0.6667, 0.4308], ["Si", 0.3333, 0.0, 0.4308], ["Si", 0.1667, 0.1667, 0.4308], ["Si", 0.3333, 0.5, 0.4308], ["Si", 0.5, 0.8333, 0.4308], ["Si", 0.5, 0.3333, 0.4308], ["Si", 0.6667, 0.6667, 0.4308], ["Si", 0.8333, 0.0, 0.4308], ["Si", 0.6667, 0.1667, 0.4308], ["Si", 0.8333, 0.5, 0.4308], ["Si", 0.0, 0.8333, 0.4308], ["Si", 0.0, 0.3333, 0.4308], ["C", 1.0, 0.5, 0.4173], ["C", 0.1667, 0.8333, 0.4173], ["C", 0.0, 0.0, 0.4173], ["C", 0.1667, 0.3333, 0.4173], ["C", 0.3333, 0.6667, 0.4173], ["C", 0.3333, 0.1667, 0.4173], ["C", 0.5, 0.5, 0.4173], ["C", 0.6667, 0.8333, 0.4173], ["C", 0.5, 1.0, 0.4173], ["C", 0.6667, 0.3333, 0.4173], ["C", 0.8333, 0.6667, 0.4173], ["C", 0.8333, 0.1667, 0.4173], ["Si", 1.0, 0.5, 0.3762], ["Si", 0.1667, 0.8333, 0.3762], ["Si", 0.0, 0.0, 0.3762], ["Si", 0.1667, 0.3333, 0.3762], ["Si", 0.3333, 0.6667, 0.3762], ["Si", 0.3333, 0.1667, 0.3762], ["Si", 0.5, 0.5, 0.3762], ["Si", 0.6667, 0.8333, 0.3762], ["Si", 0.5, 1.0, 0.3762], ["Si", 0.6667, 0.3333, 0.3762], ["Si", 0.8333, 0.6667, 0.3762], ["Si", 0.8333, 0.1667, 0.3762], ["C", 0.1667, 0.6667, 0.3625], ["C", 0.3333, 0.0, 0.3625], ["C", 0.1667, 0.1667, 0.3625], ["C", 0.3333, 0.5, 0.3625], ["C", 0.5, 0.8333, 0.3625], ["C", 0.5, 0.3333, 0.3625], ["C", 0.6667, 0.6667, 0.3625], ["C", 0.8333, 0.0, 0.3625], ["C", 0.6667, 0.1667, 0.3625], ["C", 0.8333, 0.5, 0.3625], ["C", 0.0, 0.8333, 0.3625], ["C", 0.0, 0.3333, 0.3625], ["H", 0.1667, 0.6667, 0.3393], ["H", 0.3333, 0.0, 0.3393], ["H", 0.1667, 0.1667, 0.3393], ["H", 0.3333, 0.5, 0.3393], ["H", 0.5, 0.8333, 0.3393], ["H", 0.5, 0.3333, 0.3393], ["H", 0.6667, 0.6667, 0.3393], ["H", 0.8333, 0.0, 0.3393], ["H", 0.6667, 0.1667, 0.3393], ["H", 0.8333, 0.5, 0.3393], ["H", 0.0, 0.8333, 0.3393], ["H", 0.0, 0.3333, 0.3393], ["Si", 0.9989, 0.4996, 0.0003], ["Si", 0.1638, 0.8353, 0.9994], ["Si", 0.9976, 0.0032, 0.9989], ["Si", 0.1637, 0.334, 0.9968], ["Si", 0.3349, 0.6671, 0.9993], ["Si", 0.3336, 0.1687, 0.0004], ["Si", 0.5022, 0.5008, 0.9994], ["Si", 0.669, 0.8375, 0.003], ["Si", 0.4983, 0.0019, 0.0011], ["Si", 0.6678, 0.3383, 0.9993], ["Si", 0.8322, 0.6695, 0.0007], ["Si", 0.8279, 0.1674, 0.9996], ["C", 0.168, 0.6691, 0.0126], ["C", 0.3295, 0.9999, 0.0142], ["C", 0.1647, 0.169, 0.0125], ["C", 0.3328, 0.4993, 0.0116], ["C", 0.4989, 0.8328, 0.0142], ["C", 0.4998, 0.3358, 0.0133], ["C", 0.6659, 0.6669, 0.0143], ["C", 0.8349, 0.0037, 0.0142], ["C", 0.665, 0.1701, 0.0142], ["C", 0.8346, 0.5044, 0.0136], ["C", 0.9988, 0.8366, 0.013], ["C", 0.9995, 0.3339, 0.0131], ["Si", 0.1675, 0.6676, 0.0543], ["Si", 0.3322, 0.9997, 0.0547], ["Si", 0.1655, 0.1671, 0.054], ["Si", 0.3328, 0.4993, 0.0539], ["Si", 0.4992, 0.8327, 0.0549], ["Si", 0.5, 0.3338, 0.0544], ["Si", 0.6663, 0.6659, 0.055], ["Si", 0.8344, 0.0012, 0.0549], ["Si", 0.6666, 0.1677, 0.0546], ["Si", 0.8334, 0.5005, 0.0546], ["Si", 0.0001, 0.8344, 0.0545], ["Si", 0.0, 0.3331, 0.0541], ["C", 0.1667, 0.5, 0.0682], ["C", 0.3333, 0.8333, 0.0682], ["C", 0.1667, 1.0, 0.0682], ["C", 0.3333, 0.3333, 0.0682], ["C", 0.5, 0.6667, 0.0682], ["C", 0.5, 0.1667, 0.0682], ["C", 0.6667, 0.5, 0.0682], ["C", 0.8333, 0.8333, 0.0682], ["C", 0.6667, 1.0, 0.0682], ["C", 0.8333, 0.3333, 0.0682], ["C", 0.0, 0.6667, 0.0682], ["C", 0.0, 0.1667, 0.0682], ["Si", 0.1667, 0.5, 0.1093], ["Si", 0.3333, 0.8333, 0.1093], ["Si", 0.1667, 1.0, 0.1093], ["Si", 0.3333, 0.3333, 0.1093], ["Si", 0.5, 0.6667, 0.1093], ["Si", 0.5, 0.1667, 0.1093], ["Si", 0.6667, 0.5, 0.1093], ["Si", 0.8333, 0.8333, 0.1093], ["Si", 0.6667, 1.0, 0.1093], ["Si", 0.8333, 0.3333, 0.1093], ["Si", 0.0, 0.6667, 0.1093], ["Si", 0.0, 0.1667, 0.1093], ["C", 0.1667, 0.6667, 0.123], ["C", 0.3333, 0.0, 0.123], ["C", 0.1667, 0.1667, 0.123], ["C", 0.3333, 0.5, 0.123], ["C", 0.5, 0.8333, 0.123], ["C", 0.5, 0.3333, 0.123], ["C", 0.6667, 0.6667, 0.123], ["C", 0.8333, 0.0, 0.123], ["C", 0.6667, 0.1667, 0.123], ["C", 0.8333, 0.5, 0.123], ["C", 0.0, 0.8333, 0.123], ["C", 0.0, 0.3333, 0.123], ["Si", 0.1667, 0.6667, 0.164], ["Si", 0.3333, 0.0, 0.164], ["Si", 0.1667, 0.1667, 0.164], ["Si", 0.3333, 0.5, 0.164], ["Si", 0.5, 0.8333, 0.164], ["Si", 0.5, 0.3333, 0.164], ["Si", 0.6667, 0.6667, 0.164], ["Si", 0.8333, 0.0, 0.164], ["Si", 0.6667, 0.1667, 0.164], ["Si", 0.8333, 0.5, 0.164], ["Si", 0.0, 0.8333, 0.164], ["Si", 0.0, 0.3333, 0.164], ["C", 1.0, 0.5, 0.1775], ["C", 0.1667, 0.8333, 0.1775], ["C", 0.0, 0.0, 0.1775], ["C", 0.1667, 0.3333, 0.1775], ["C", 0.3333, 0.6667, 0.1775], ["C", 0.3333, 0.1667, 0.1775], ["C", 0.5, 0.5, 0.1775], ["C", 0.6667, 0.8333, 0.1775], ["C", 0.5, 1.0, 0.1775], ["C", 0.6667, 0.3333, 0.1775], ["C", 0.8333, 0.6667, 0.1775], ["C", 0.8333, 0.1667, 0.1775], ["Si", 1.0, 0.5, 0.2186], ["Si", 0.1667, 0.8333, 0.2186], ["Si", 0.0, 0.0, 0.2186], ["Si", 0.1667, 0.3333, 0.2186], ["Si", 0.3333, 0.6667, 0.2186], ["Si", 0.3333, 0.1667, 0.2186], ["Si", 0.5, 0.5, 0.2186], ["Si", 0.6667, 0.8333, 0.2186], ["Si", 0.5, 1.0, 0.2186], ["Si", 0.6667, 0.3333, 0.2186], ["Si", 0.8333, 0.6667, 0.2186], ["Si", 0.8333, 0.1667, 0.2186], ["C", 0.1667, 0.6667, 0.2323], ["C", 0.3333, 0.0, 0.2323], ["C", 0.1667, 0.1667, 0.2323], ["C", 0.3333, 0.5, 0.2323], ["C", 0.5, 0.8333, 0.2323], ["C", 0.5, 0.3333, 0.2323], ["C", 0.6667, 0.6667, 0.2323], ["C", 0.8333, 0.0, 0.2323], ["C", 0.6667, 0.1667, 0.2323], ["C", 0.8333, 0.5, 0.2323], ["C", 0.0, 0.8333, 0.2323], ["C", 0.0, 0.3333, 0.2323], ["H", 0.1667, 0.6667, 0.2555], ["H", 0.3333, 0.0, 0.2555], ["H", 0.1667, 0.1667, 0.2555], ["H", 0.3333, 0.5, 0.2555], ["H", 0.5, 0.8333, 0.2555], ["H", 0.5, 0.3333, 0.2555], ["H", 0.6667, 0.6667, 0.2555], ["H", 0.8333, 0.0, 0.2555], ["H", 0.6667, 0.1667, 0.2555], ["H", 0.8333, 0.5, 0.2555], ["H", 0.0, 0.8333, 0.2555], ["H", 0.0, 0.3333, 0.2555], ["N", 0.8526, 0.5963, 0.769], ["Ga", 0.9223, 0.4007, 0.7049], ["O", 0.0231, 0.4328, 0.8625], ["O", 0.672, 0.8283, 0.629], ["O", 0.9015, 0.8728, 0.8993], ["N", 0.5405, 0.3917, 0.9037], ["N", 0.9396, 0.4332, 0.8023], ["Al", 0.8832, 0.4196, 0.8414], ["N", 0.319, 0.3092, 0.7174], ["Ga", 0.5206, 0.6826, 0.9477], ["O", 0.4927, 0.111, 0.7239], ["O", 0.604, 0.1502, 0.9104], ["O", 0.3138, 0.153, 0.7677], ["O", 0.3116, 0.0326, 0.6789], ["N", 0.8139, 0.1575, 0.9631], ["Ga", 0.009, 0.6316, 0.7951], ["O", 0.0283, 0.5201, 0.6313], ["O", 0.6926, 0.7496, 0.6765], ["N", 0.2462, 0.1022, 0.9095], ["O", 0.6294, 0.6388, 0.8011], ["Ga", 0.4087, 0.07, 0.8971], ["N", 0.7986, 0.5604, 0.8492], ["O", 0.8415, 0.8646, 0.8417], ["Al", 0.4873, 0.8949, 0.8555], ["O", 0.1687, 0.3356, 0.63], ["O", 0.1087, 0.1054, 0.6798], ["Ga", 0.9731, 0.177, 0.9449], ["N", 0.3407, 0.7116, 0.86], ["Ga", 0.5162, 0.6731, 0.6504], ["O", 0.6133, 0.2226, 0.7932], ["O", 0.885, 0.5264, 0.681], ["O", 0.5755, 0.6373, 0.7354], ["N", 0.1828, 0.8081, 0.8015], ["Ga", 0.7197, 0.8317, 0.881], ["O", 0.4746, 0.2953, 0.8404], ["Ga", 0.216, 0.7292, 0.8857], ["O", 0.3329, 0.4501, 0.8313], ["Ga", 0.9727, 0.6954, 0.7359], ["Al", 0.1787, 0.0222, 0.9472], ["N", 0.6733, 0.3419, 0.9627], ["Al", 0.9891, 0.3146, 0.7795], ["O", 0.5009, 0.0129, 0.6294], ["O", 0.1769, 0.8517, 0.6308], ["Ga", 0.1916, 0.5002, 0.9376], ["Ga", 0.0229, 0.6805, 0.6562], ["Al", 0.674, 0.1407, 0.6521], ["O", 0.3649, 0.7658, 0.7266], ["Ga", 0.6403, 0.5399, 0.7657], ["Ga", 0.0554, 0.9635, 0.7095], ["O", 0.3516, 0.882, 0.9094], ["Ga", 0.8282, 0.8335, 0.9427], ["N", 0.4952, 0.9999, 0.965], ["Ga", 0.162, 0.477, 0.6496], ["N", 0.8371, 0.6488, 0.6336], ["Ga", 0.9748, 0.0333, 0.8207], ["N", 0.9968, 0.0036, 0.9586], ["Ga", 0.2852, 0.2496, 0.8364], ["O", 0.5121, 0.5192, 0.6308], ["Ga", 0.3649, 0.9082, 0.6598], ["N", 0.1035, 0.4153, 0.6897], ["Ga", 0.2178, 0.9119, 0.8383], ["Ga", 0.4693, 0.4876, 0.702], ["O", 0.5255, 0.9438, 0.8188], ["N", 0.3442, 0.6699, 0.9594], ["O", 0.8555, 0.5895, 0.9153], ["O", 0.6774, 0.8324, 0.9673], ["O", 0.7658, 0.2249, 0.6888], ["Al", 0.2857, 0.3, 0.757], ["O", 0.4214, 0.9693, 0.7679], ["Ga", 0.3436, 0.3144, 0.9119], ["Ga", 0.714, 0.4742, 0.6579], ["O", 0.323, 0.1621, 0.9653], ["O", 0.8811, 0.8024, 0.7245], ["O", 0.1227, 0.6062, 0.9163], ["Ga", 0.327, 0.9182, 0.7314], ["Ga", 0.78, 0.381, 0.7718], ["O", 0.1572, 0.3408, 0.7705], ["Ga", 0.0876, 0.0048, 0.8826], ["O", 0.8347, 0.6774, 0.964], ["N", 0.1433, 0.8909, 0.7374], ["Ga", 0.8826, 0.0247, 0.7599], ["N", 0.2638, 0.4306, 0.8986], ["Ga", 0.1574, 0.9643, 0.7778], ["O", 0.9218, 0.1939, 0.9039], ["Ga", 0.9097, 0.6847, 0.8802], ["Ga", 0.6258, 0.3901, 0.8682], ["Ga", 0.6606, 0.4619, 0.9363], ["O", 0.8716, 0.3027, 0.7478], ["O", 0.6529, 0.7408, 0.9181], ["O", 0.0542, 0.5809, 0.7269], ["Ga", 0.0777, 0.311, 0.8779], ["O", 0.6752, 0.3097, 0.6332], ["Ga", 0.3785, 0.5635, 0.8669], ["Al", 0.1613, 0.0186, 0.6522], ["O", 0.6138, 0.3617, 0.7508], ["Al", 0.4917, 0.1733, 0.7631], ["O", 0.9014, 0.1325, 0.7944], ["O", 0.5189, 0.5158, 0.9625], ["O", 0.4018, 0.5998, 0.6844], ["Al", 0.3783, 0.8428, 0.7959], ["N", 0.0941, 0.1588, 0.8562], ["O", 0.5895, 0.6605, 0.8603], ["O", 0.4093, 0.6976, 0.7845], ["Ga", 0.6482, 0.0687, 0.7124], ["O", 0.9951, 0.9827, 0.6294], ["N", 0.1553, 0.3317, 0.9581], ["Ga", 0.3413, 0.8469, 0.9482], ["O", 0.8136, 0.1511, 0.6307], ["N", 0.5651, 0.4032, 0.6845], ["O", 0.5555, 0.9802, 0.6776], ["Al", 0.7228, 0.6766, 0.8338], ["Ga", 0.1341, 0.2602, 0.7014], ["O", 0.3025, 0.1478, 0.63], ["O", 0.1903, 0.0565, 0.8185], ["O", 0.6574, 0.9626, 0.8744], ["Ga", 0.4247, 0.2187, 0.6959], ["Ga", 0.7191, 0.7998, 0.7137], ["O", 0.0084, 0.5071, 0.9649], ["Ga", 0.7459, 0.1609, 0.8859], ["O", 0.4351, 0.4408, 0.7745], ["N", 0.1581, 0.8379, 0.9598], ["N", 0.4057, 0.0194, 0.8569], ["Ga", 0.5545, 0.155, 0.8304], ["O", 0.3403, 0.6571, 0.6311], ["O", 0.0145, 0.1055, 0.7298], ["N", 0.7149, 0.2669, 0.8561], ["O", 0.2137, 0.7292, 0.6746], ["Ga", 0.2252, 0.6135, 0.7039], ["Ga", 0.5099, 0.7698, 0.7495], ["Ga", 0.8437, 0.8187, 0.6493], ["O", 0.0162, 0.8471, 0.6731], ["N", 0.1024, 0.8244, 0.8719], ["Ga", 0.6514, 0.1646, 0.9497], ["Al", 0.4323, 0.5545, 0.8008], ["O", 0.9698, 0.9417, 0.7836], ["Ga", 0.0056, 0.6489, 0.943], ["N", 0.6917, 0.9389, 0.7369]]}, "definitions": "The barrier for holes is the channel's valence edge less the insulator's, and that for electrons is the insulator's conduction edge less the channel's. By our own rule, the glass's valence edge passes over one filled level for every 20 anions, which in oxides usually puts it 0.2 to 0.7 eV under the highest, and with nitrogen can put it further. Its conduction edge passes over up to as many empty levels that are spread over fewer than ten atoms.", "run_times": ["r²SCAN and HSE06 on the channel's crystal (8 atoms): 8 s on 16 vCPUs (Intel Xeon).", "melt, quench and vibrations of the glass with PET-MAD, 6 runs (129 atoms): 1,604 to 1,886 s each on 4 vCPUs (Intel Xeon).", "r²SCAN relaxation of the glass in the DFT code, 6 runs (129 atoms): 150 to 509 s each on 16 vCPUs (Intel Xeon).", "levels of the glass in the DFT code, once with HSE06 and twice with dielectric-dependent PBE0, 6 runs (129 atoms): 658 to 970 s each on 16 vCPUs (Intel Xeon).", "melt and quench of the insulator on the channel with PET-MAD, 10 runs (305 atoms): 667 to 1,533 s each on 16 vCPUs (AMD EPYC, Intel Xeon).", "r²SCAN relaxation of the stack in the DFT code, 10 runs (401 atoms): 176 to 958 s each on 16 vCPUs (Intel Xeon)."]}